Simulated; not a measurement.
{"formula": "La2NiIr4As3", "space_group": "P-4m2", "property": "relaxed structure and formation energy", "method": {"name": "r²SCAN", "program": "our DFT code", "known_error": "On magnetic metals in our tests, it missed measured formation enthalpies by 0.08 eV per atom and volumes by 2% on average. Its competing phases and elements may have used any of our builds. Put on one zero, their energies agreed within 0.13 meV per atom in nine of ten, but about one magnetic run in fifty ended in another state."}, "notes": ["A learned potential took the relaxation's first steps, and DFT finished it. No distortion of lower symmetry was looked for, except any that an order of spins or orbitals brings, so the crystal may be unstable against one.", "The values with spin–orbit coupling rest on a further run, with no atom moved and the spins started along c. All the others leave it out. In our tests on six compounds, our DFT code and VASP differed by 0.01 eV per atom on average in the coupling's effect on the formation energy.", "The hull is built from a list of measured and predicted phases of these elements, in the same method. Most of those were relaxed by a learned potential and then loosely by DFT, which in a few left the potential's cell as it was.", "In our tests the cohesive energies of 22 transition metals missed by 0.4 eV per atom on average, and a compound carries its elements' errors in proportion.", "The states at the Fermi level are averaged over about 0.1 eV.", "A label such as Ir1 counts that element's sites, in the structure's order.", "The formation energy is relative to double hcp La, ferromagnetic fcc Ni, fcc Ir and black As (not its usual form).", "Our list of phases has no other structure of this formula, so none was compared.", "r²SCAN can give a metal moments that are too large, or that the real one lacks, and can choose the wrong order."], "caution": "Some of these results are doubtful; see the notes after them.", "values": {"formation_energy_eV_per_atom": -0.799, "energy_above_hull_meV_per_atom": 26, "cohesive_energy_eV_per_atom": 5.76, "band_gap_eV": 0.0, "states_at_fermi_level_per_eV_per_atom": 0.37, "unenhanced_sommerfeld_coefficient_mJ_per_K2_per_mol_of_atoms": 0.87, "density_g_per_cm3": 12.16, "volume_Å3_per_atom": 18.16, "magnetic_order": "antiferromagnetic", "kind_of_order_is_decided_in_this_method": false, "net_moment_μB_per_formula_unit": 0.0, "formation_energy_with_spin_orbit_eV_per_atom": -0.786, "band_gap_with_spin_orbit_eV": 0.0, "states_at_fermi_level_with_spin_orbit_per_eV_per_atom": 0.34, "dimensions_of_bonding": 3, "is_polar": false, "nearest_neighbours_Å": {"Ir–As": 2.41, "Ni–Ir": 2.46, "La–Ir": 3.22}, "neighbours": {"La": "8 Ir (4 at 3.22 and 4 at 3.38 Å), 2 Ni at 3.23 Å and 6 As at 3.23 Å [LaAs₆ trigonal prism; 1 more As at 4.04 Å]", "Ni": "4 Ir at 2.46 Å, 4 As at 2.99 Å and 4 La at 3.23 Å", "Ir1 and Ir2": "4 As at 2.54 Å, 4 Ir at 2.99 Å and 4 La at 3.38 Å [IrAs₄ tetrahedron]", "Ir3": "3 As (1 at 2.41 and 2 at 2.46 Å), 2 Ni at 2.46 Å and 4 La at 3.22 Å", "As1": "4 Ir at 2.46 Å, 4 Ni at 2.99 Å and 4 La at 3.23 Å", "As2": "5 Ir (1 at 2.41 and 4 at 2.54 Å) and 4 La at 3.23 Å"}, "lowest_mixture_of_other_formulas": [{"formula": "Ir", "share_of_atoms": 0.37}, {"formula": "LaAs", "space_group": "Fm-3m", "share_of_atoms": 0.36, "formation_energy_eV_per_atom": -1.838, "structure_is_from": "the Materials Project"}, {"formula": "LaNi5As3", "space_group": "Cmcm", "share_of_atoms": 0.18, "formation_energy_eV_per_atom": -0.63, "structure_is_by_analogy": true}, {"formula": "IrAs2", "space_group": "P2_1/c", "share_of_atoms": 0.09, "formation_energy_eV_per_atom": -0.555, "structure_is_from": "the Materials Project"}], "energy_above_that_mixture_meV_per_atom": 26}, "structure": {"cell": {"a": 4.231, "c": 10.148}, "sites": [["La", "2g", 0, 0.5, 0.2404], ["Ni", "1a", 0, 0, 0], ["Ir", "1c", 0.5, 0.5, 0.5], ["Ir", "1d", 0, 0, 0.5], ["Ir", "2g", 0, 0.5, 0.8763], ["As", "1b", 0.5, 0.5, 0], ["As", "2g", 0, 0.5, 0.6385]], "relaxed_in": "r²SCAN", "before_relaxation": {"source": "a calculated one from the Alexandria database", "space_group": "P-4m2", "cell": {"a": 4.253, "c": 10.233}, "sites": [["La", "2g", 0, 0.5, 0.2396], ["Ni", "1a", 0, 0, 0], ["Ir", "1c", 0.5, 0.5, 0.5], ["Ir", "1d", 0, 0, 0.5], ["Ir", "2g", 0, 0.5, 0.8752], ["As", "1b", 0.5, 0.5, 0], ["As", "2g", 0, 0.5, 0.6385]]}}, "notes_on_the_results": {"notes": ["Through its 6 As, La shares faces with 2 La, edges with 2 La, 2 Ni and 9 Ir, and corners with 8 La (La–As–La 125 to 135°), 4 Ni and 10 Ir. Through its 4 As, Ni shares edges with 4 La, 4 Ni and 4 Ir, and corners with 8 La, 4 Ni (Ni–As–Ni 180°) and 8 Ir. Through their 4 As, Ir1 and Ir2 each share edges with 4 La and 4 Ir, and corners with 8 La and 8 Ir (Ir–As–Ir 113 to 124°). Through its 3 As, Ir3 shares edges with 5 La and 2 Ni, and corners with 2 La, 4 Ni and 10 Ir (Ir–As–Ir 105 to 124°).", "The LaNi₅As₃ in the mixture lies 20 meV per atom below a measured form, which is in space group Pnma (COD 7222508).", "The magnetic order is undecided, since the lowest states are too close to rank with confidence."]}, "run_times": {"relaxation_and_ground_state": ["The learned potential PET-OMat, first guess at the structure, which DFT may not use (10 atoms): 9 s on 4 vCPUs (Intel Xeon).", "Our DFT code, r²SCAN single point, 4 runs (10 atoms): from 15 s (256 k-points, light settings) to 36 s (324 k-points, spin-polarised, light settings) on 4 vCPUs (AMD EPYC), summing to 96 s.", "Our DFT code, r²SCAN single point, 9 runs (spin-polarised): from 24 s (10 atoms, 576 k-points) to 2.6 min (40 atoms, 144 k-points) on 16 vCPUs (AMD EPYC), summing to 8.8 min.", "Our DFT code, r²SCAN relaxation (10 atoms, 200 k-points, spin-polarised, 6 steps): 17 s on 16 vCPUs (AMD EPYC).", "Our DFT code, r²SCAN single point, 2 runs (20 atoms, 128 k-points, spin-polarised, light settings): 42 to 45 s each on 16 vCPUs (AMD EPYC).", "Our DFT code, r²SCAN single point with band energies (40 atoms, 144 k-points, bands at 59 k-points, spin-polarised): 4.5 min on 16 vCPUs (AMD EPYC).", "Our DFT code, r²SCAN single point with density of states (40 atoms, 49 k-points, 392-point k-mesh for the density of states, spin-polarised): 3.0 min on 16 vCPUs (AMD EPYC).", "Our DFT code, r²SCAN+SOC single point with density of states (40 atoms, 49 k-points, 392-point k-mesh for the density of states): 6.7 min on 16 vCPUs (AMD EPYC).", "Together these used 6.7 vCPU-hours."]}}